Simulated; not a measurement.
{"formula": "ZnAs2", "space_group": "P2_1/c", "property": "relaxed structure and ground state", "method": {"name": "PBE+D3", "program": "dft", "in_general": "The crystal is relaxed with density functional theory in a plane-wave PAW code, using PBE+D3, with spin. That is PBE, a GGA functional, with the D3(BJ) correction for dispersion forces. DFT starts from a learned potential's guess (PET-MAD or PET-OMat) where that lies near the starting structure, and from the starting structure too where the guess goes far. A few collinear magnetic orders are tried wherever a moment survives, and the relaxation keeps the starting symmetry unless such an order lowers it. All this is at 0 K, for perfectly ordered crystals, without zero-point energy, spin–orbit coupling or a Hubbard U."}, "structure": {"cell": {"a": 9.268, "b": 7.657, "c": 8.004, "beta": 102.48}, "sites": [["Zn", "4e", 0.0804, 0.2494, 0.3939], ["Zn", "4e", 0.3892, 0.6014, 0.2236], ["As", "4e", 0.0673, 0.7437, 0.8929], ["As", "4e", 0.2382, 0.5109, 0.4318], ["As", "4e", 0.2445, 0.5057, 0.9381], ["As", "4e", 0.3858, 0.5749, 0.7196]], "relaxed_in": "PBE+D3", "starting_structure": "a measured one from the Crystallography Open Database", "before_relaxation": {"space_group": "P2_1/c", "cell": {"a": 9.287, "b": 7.691, "c": 8.01, "beta": 102.28}, "sites": [["Zn", "4e", 0.0809, 0.2479, 0.3957], ["Zn", "4e", 0.3925, 0.5963, 0.2207], ["As", "4e", 0.0691, 0.7468, 0.8919], ["As", "4e", 0.2401, 0.513, 0.4345], ["As", "4e", 0.2414, 0.5082, 0.9368], ["As", "4e", 0.3803, 0.5776, 0.7226]]}}, "values": {"volume_Å3_per_atom": 23.11, "density_g_per_cm3": 5.16, "formation_energy_eV_per_atom": -0.078, "band_gap_eV": 0.29, "least_direct_gap_eV": 0.29, "magnetic_order": "none"}, "measured": ["Measured at an unlisted temperature: a = 9.287 Å, b = 7.691 Å, c = 8.010 Å and β = 102.28° (Fleet, Acta Crystallographica B 30, 122, 1974; COD 2106677). The relaxed volume is 0.8% smaller. In the measured cell, the relaxed fractional coordinates put every atom within 0.07 Å of its measured place."], "notes_on_the_results": {"notes": ["Relaxed ZnAs₂: space group P2_1/c, 24 atoms in the primitive cell, 23.11 Å³ per atom, 5.16 g/cm³", "Neighbours: Zn1 has 4 As (2 at 2.41, 1 at 2.45 and 1 at 2.46 Å) [ZnAs₄ tetrahedron]. Zn2 has 4 As at 2.44 to 2.50 Å [ZnAs₄ tetrahedron, angles 105 to 124°]. As1 has 2 Zn at 2.41 Å and 2 As at 2.43 Å. As2 has 2 As at 2.43 and 2.46 Å and 2 Zn at 2.46 and 2.49 Å. As3 has 2 As at 2.43 and 2.46 Å and 2 Zn at 2.45 and 2.50 Å. As4 has 2 Zn at 2.44 and 2.48 Å and 2 As at 2.46 Å.", "Formation energy: −0.078 eV per atom, from hcp Zn (space group P6_3/mmc) and grey As (space group R-3m).", "Magnetism: no moments survive from a start with parallel spins.", "Band gap (PBE+D3): 0.29 eV, direct, at Γ."]}, "run_times": {"this_calculation": ["The learned potential PET-MAD, first guess at the structure, which DFT may not use (24 atoms): 23 s on 4 vCPUs (AMD EPYC).", "PBE+D3 single point, 3 runs (24 atoms): from 11 s (24 k-points, light settings) to 27 s (3×3×3 k-mesh, spin-polarised) on 4 vCPUs (AMD EPYC), summing to 56 s.", "PBE+D3 single point, 2 runs (24 atoms): 11 s (96 k-points) and 14 s (72 k-points) on 16 vCPUs (AMD EPYC).", "PBE+D3 relaxation (24 atoms, 36 k-points, 5 steps): 15 s on 16 vCPUs (AMD EPYC).", "PBE+D3 single point with band energies (24 atoms, 40 k-points, bands at 99 k-points): 35 s on 16 vCPUs (AMD EPYC).", "PBE+D3 single point with band energies (24 atoms, 40 k-points, bands at 5 k-points): 18 s on 4 vCPUs (AMD EPYC).", "s-dftd3, D3 dispersion energies at several volumes (24 atoms): 1 s on 4 vCPUs (AMD EPYC).", "Together these used 27 vCPU-minutes."]}}